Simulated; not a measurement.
{"formula": "TlTiHF6", "space_group": "P1", "property": "effective masses", "method": {"name": "r²SCAN without spin–orbit coupling or phonons, as the bare bands' conductivity masses, averaged over each edge's carriers at 300 K", "program": "The DFT code and BoltzTraP2 26.3.1"}, "notes": ["A carrier's mass is the harmonic mean over directions.", "The distance to the next band is the least at one k-point, among the states within 0.1 eV of the edge.", "A density-of-states mass gives the effective density of states at 300 K, and can lie under the conductivity mass where a band isn't parabolic.", "Values are capped at 50 mₑ. A heavier mass is only rough, and the interpolation's noise can make it far too light.", "Coordinates of k are in the reciprocal axes of the conventional cell.", "The remaining notes are on the crystal's structure and ground state.", "The gap of a halide in r²SCAN is typically 25 to 35% too narrow, by our tests."], "caution": "Some of these results are doubtful; see the notes after them.", "structure": {"cell": {"a": 4.78, "b": 5.391, "c": 5.338, "alpha": 101.14, "beta": 95.48, "gamma": 97.44}, "sites": [["Tl", "1a", 0, 0, 0], ["Ti", "1a", 0.505, 0.4465, 0.5616], ["H", "1a", 0.0216, 0.6075, 0.3713], ["F", "1a", -0.186, 0.6832, 0.46], ["F", "1a", 0.212, 0.2247, 0.6148], ["F", "1a", 0.2043, 0.5432, 0.2932], ["F", "1a", 0.5753, 0.2224, 0.2785], ["F", "1a", 0.4205, 0.7382, 0.7602], ["F", "1a", 0.7511, 0.3871, 0.8086]], "relaxed_in": "r²SCAN", "starting_structure": "a calculated one from the Alexandria database"}, "values": {"electron_mass_mₑ": "over 50", "electron_masses_by_direction_mₑ": {"at 9° from the normal to the bc plane": "over 50", "at 10° from [01−1]": "over 50", "at 5° from [011]": "over 50"}, "electron_density_of_states_mass_mₑ": 39, "effective_density_of_conduction_states_at_300_K_per_cm3": 6e+21, "conduction_bottom_at": "zone-boundary point k = (0, 0.5, 0)", "distance_to_the_next_conduction_band_eV": 0.15, "hole_mass_mₑ": 2.2, "hole_masses_by_direction_mₑ": {"along [111]": 1.4, "at 21° from [1−1−1]": 1.8, "at 2° from [01−1]": 7.8}, "hole_density_of_states_mass_mₑ": 2.4, "effective_density_of_valence_states_at_300_K_per_cm3": 9.2e+19, "valence_top_at": "zone-boundary point k = (0.5, −0.5, 0.5)", "distance_to_the_next_valence_band_eV": 1.5}, "ground_state": {"method": "r²SCAN", "program": "dft", "energy_above_hull_meV_per_atom": 11, "magnetic_order": "none"}, "notes_on_the_results": {"notes": ["Electrons, whose edge lies at the zone-boundary point k = (0, 0.5, 0): 51 mₑ at 9° from the normal to the bc plane, 110 at 10° from [01−1] and 170 at 5° from [011], with a harmonic mean of 87. Their density-of-states mass, with all bands and valleys, is 38.7 mₑ. At the edge's own wavevector, the next band lies 0.21 eV higher. Among the states within 0.1 eV of the edge, that vertical distance falls to about 0.15 eV.", "HSE06 puts the conduction bottom at zone-boundary point k = (0.5, 0, 0), so the electrons' masses may differ from these.", "The remaining notes are on the crystal's structure and ground state.", "The crystal's relaxation moved far from the starting structure."], "on_the_method": {"known_error": "We have no test on bands as narrow as its electrons', whose masses depend strongly on the functional, and whose real carriers often hop as small polarons, while in our tests the holes' masses of nine semiconductors were 13% off HSE06's."}}, "run_times": {"this_property": ["r²SCAN single point with band energies, 4 runs (9 atoms, 75 k-points): from 5 s (bands at 212 k-points) to 21 s (bands at 320 k-points) on 16 vCPUs, summing to 47 s.", "r²SCAN single point with band energies (9 atoms, 75 k-points, bands at 135 k-points): 24 s on 4 vCPUs (Intel Xeon).", "BoltzTraP2, band interpolation and Boltzmann transport (9 atoms, 4 bands, 608 irreducible k-points): 11 s on 4 vCPUs (AMD EPYC).", "Together these used 15 vCPU-minutes."]}}